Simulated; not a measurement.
{"formula": "Mg2CrO4", "space_group": "C2/c", "property": "Bader charges", "method": {"name": "r²SCAN+U (U = 1 eV on Cr), with Bader's analysis of the density", "program": "our DFT code", "known_error": "In our tests on over 100 crystals, our DFT code's and VASP's mean charges of an element differed by 0.01 e in the median, and by about 0.3 e at most, in perchlorates, where our DFT code's match a calculation with all the electrons."}, "notes": ["Sites are numbered by element in the order of the structure's list, and are given only where an element's atoms differ by 0.05 e or more.", "A Bader charge is not an oxidation state: in a salt it's usually smaller, and in an alloy it also counts how the atoms share the space.", "Our own script averages the atoms' charges, and gives any maximum of the density on a bond between two like atoms of a non-metal or metalloid to those atoms.", "The remaining notes are on the crystal's structure and ground state.", "r²SCAN+U can choose the wrong magnetic order, or give one to a crystal that really has none.", "With a U, an order of the d orbitals can distort a crystal far more than it really does."], "values": {"mean_charges_e": {"Mg": 1.75, "Cr": 2.09, "O": -1.4}, "charges_of_unlike_sites_e": {"O1": -1.36, "O2": -1.43}, "mean_basin_volumes_Å3": {"Mg": 4.8, "Cr": 6.8, "O": 14.0}}, "structure": {"cell": {"a": 8.276, "b": 8.337, "c": 5.885, "beta": 134.48}, "sites": [["Mg", "4a", 0, 0, 0], ["Mg", "4e", 0, 0.3857, 0.25], ["Cr", "4c", 0.25, 0.25, 0], ["O", "8f", 0.0038, 0.2485, 0.9756], ["O", "8f", 0.2365, 0.0259, 0.9825]], "relaxed_in": "r²SCAN+U (U = 1 eV on Cr)", "starting_structure": "a calculated one from the Alexandria database"}, "ground_state": {"method": "r²SCAN+U", "program": "our DFT code", "energy_above_hull_meV_per_atom": 55, "magnetic_order": "ferromagnetic"}, "notes_on_the_results": {"notes": ["The remaining notes are on the crystal's structure and ground state.", "The crystal's structure is within 0.1 Å of space group Imma.", "The crystal's relaxation began in space group Imma with 14 atoms in the primitive cell, and didn't keep that symmetry.", "In our tests on oxides of tetravalent or pentavalent Cr, so narrow a gap in r²SCAN with a U was typically a quarter of HSE06's. So it may be several times too narrow, though the only one that we could set against measurement was too wide."]}, "run_times": {"this_property": ["Our DFT code, r²SCAN+U single point with Bader charges (14 atoms, 384 k-points, spin-polarised): 32 s on 16 vCPUs (AMD EPYC)."]}}